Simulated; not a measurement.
{"formula": "PtO2", "space_group": "R-3m", "property": "spin–orbit splittings at the band edges", "method": {"name": "r²SCAN with spin–orbit coupling", "program": "dft", "known_error": "In our tests on 11 semiconductors with no atom heavier than tellurium, r²SCAN's split-off energies were typically 5% under the measured ones (in Carrier and Wei, arXiv:cond-mat/0403409), while its gaps are usually too narrow, and its spin splittings have had only one test against measurement (Sakano et al., arXiv:1205.3005)."}, "notes": ["The bands, and so the gap, were made self-consistent with spin–orbit coupling, with no atom moved.", "The crystal has an inversion, which with time reversal keeps every level twofold, so no band's spins are split.", "Coordinates of k are in the reciprocal axes of the conventional cell.", "The remaining notes are on the crystal's structure and ground state.", "In our tests on compounds of Rh, Ir, Pd, Pt or Au with oxygen or a halogen, the gap in r²SCAN+rVV10 was typically 30 to 50% narrower than HSE06's, which may itself be too wide."], "values": {"r²SCAN_gap_without_the_coupling_eV": 1.81, "r²SCAN_gap_with_the_coupling_eV": 1.84, "valence_top_at": "near k = (0.12, 0, 1.5)", "conduction_bottom_at": "near k = (0, 0.32, 0.96)", "valence_spin_splitting_meV": 0, "valence_spin_splitting_coefficient_α_eV_Å": 0, "conduction_spin_splitting_meV": 0, "conduction_spin_splitting_coefficient_α_eV_Å": 0}, "measured": ["Measured on PtO2 (P-3m1): band gap 1.3 eV (film, optical).", "Measured on PtO2 (P-3m1): band gap 1.8 eV (nanostructure, quoted from Jin et al.)."], "structure": {"cell": {"a": 3.109, "c": 14.504}, "sites": [["Pt", "3a", 0, 0, 0], ["O", "6c", 0, 0, 0.3983]], "relaxed_in": "r²SCAN+rVV10", "starting_structure": "a calculated one from the Alexandria database"}, "ground_state": {"method": "r²SCAN+rVV10", "program": "dft", "energy_above_hull_meV_per_atom": 116, "magnetic_order": "none"}, "notes_on_the_results": {"notes": ["Without the coupling, neither edge is a threefold level that lies clear of the other bands, so no split-off energy is given.", "The remaining notes are on the crystal's structure and ground state.", "The crystal lies 116 meV per atom above another structure of this formula, a measured one (COD 1530633) in space group Pnnm."]}, "run_times": {"this_property": ["r²SCAN single point, 2 runs (3 atoms): 4 s (256 k-points) and 5 s (864 k-points) on 4 vCPUs (AMD EPYC).", "r²SCAN single point with band energies, 3 runs (3 atoms, 256 k-points): from 5 s (bands at 61 k-points) to 7 s (bands at 152 k-points) on 4 vCPUs (AMD EPYC), summing to 17 s.", "r²SCAN+SOC single point with band energies (3 atoms, 256 k-points, with a search for the band edges over many further k-points): 6 s on 4 vCPUs (AMD EPYC).", "Together these used 2.1 vCPU-minutes."]}}